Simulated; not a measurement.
{"formula": "YbAgMo2O8", "space_group": "I-4", "property": "band gap", "method": {"name": "HSE06, without phonons or spin–orbit coupling", "program": "dft", "known_error": "We have no test on such magnets, and in our tests on 44 magnetic insulators of 3d metals HSE06 missed the measured gap by 0.7 eV on average."}, "notes": ["HSE06's band edges were sought on its k-mesh, at points where the ground state's bands lie at or near their edges, and where its own levels pointed to a narrower gap. So a place that symmetry doesn't fix is usually taken from those bands, and is only rough.", "Spin–orbit coupling, which is left out, splits a partly filled f shell, and may change this gap markedly.", "Coordinates of k are in the reciprocal axes of the conventional cell.", "The remaining notes are on the crystal's structure and ground state.", "r²SCAN binds trivalent Yb too weakly, by about 0.6 eV for each Yb atom beyond its usual error, and divalent YbCl₂ by 0.4, in our tests against measurement. It also puts Yb's filled 4f levels too high, which narrows the gap of a compound of divalent Yb or closes it.", "r²SCAN can choose the wrong magnetic order, or give one to a crystal that really has none."], "values": {"band_gap_eV": 3.0, "gap_type": "direct", "valence_top_at": "near k = (0.11, 0.06, 1)", "conduction_bottom_at": "near k = (0.11, 0.06, 1)", "least_direct_gap_eV": 3.0, "band_gap_with_spin_orbit_eV": null}, "structure": {"cell": {"a": 5.183, "c": 11.241}, "sites": [["Ag", "2a", 0, 0, 0], ["Yb", "2c", 0, 0.5, 0.25], ["Mo", "2b", 0, 0, 0.5], ["Mo", "2d", 0, 0.5, 0.75], ["O", "8g", 0.1452, 0.2431, 0.4099], ["O", "8g", 0.1665, 0.7435, 0.8312]], "relaxed_in": "r²SCAN", "starting_structure": "a calculated one from the Alexandria database"}, "ground_state": {"method": "r²SCAN", "program": "dft", "energy_above_hull_meV_per_atom": 0, "band_gap_eV": 0.13, "band_gap_with_spin_orbit_eV": 0.1, "magnetic_order": "ferromagnetic"}, "notes_on_the_results": {"notes": ["Both edges belong to the minority spin.", "The conduction bands are as low at the zone-boundary point k = (0, 0, 1), to within 0.01 eV.", "HSE06 with spin–orbit coupling isn't set up here for magnets. The change that the coupling makes in r²SCAN would leave a gap of 2.97 eV, but what it does to this partly filled shell there needn't hold in HSE06."]}, "run_times": {"this_property": ["HSE06 single point with band energies (12 atoms, 4×4×4 k-mesh, bands at 1 k-point, spin-polarised): 2.8 min on 16 vCPUs (Intel Xeon)."]}}